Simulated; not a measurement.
{"formula": "Y2Co", "space_group": "Pnma", "property": "magnetic ground state among collinear orders", "method": {"name": "r²SCAN", "program": "dft", "known_error": "On metals of V to Ni other than oxides and halides in our tests, it told rightly whether a magnet has a net moment or is an antiferromagnet in 82 of 96, made strong magnets' net moments 14% too large on average, and gave moments to 13 of 22 that have no magnetic order. Its competing phases and elements may have used any of our builds. Put on one zero, their energies agreed within 0.13 meV per atom in nine of ten, but about one magnetic run in fifty ended in another state."}, "notes": ["The moments are spins alone, and a site's is that within a sphere whose radius is about 0.4 of its atom's shortest bond.", "A label such as Y2 counts that element's sites, in the structure's order.", "r²SCAN puts the magnetic metals Cr, Fe and Co too low in energy beside many of their compounds, so one that has been made can seem unstable, most of all where that element is among its competing phases.", "Plain r²SCAN's moments in the antiferromagnetic metals that we tested were about right where the measured ones are large, but 1 to 2 μB too high where those are about 2 μB or less. Plain r²SCAN also gives moments, small or large, to many metals that have no magnetic order."], "caution": "Some of these results are doubtful; see the notes after them.", "structure": {"cell": {"a": 6.903, "b": 4.791, "c": 8.491}, "sites": [["Y", "4c", 0.0135, 0.25, 0.1643], ["Y", "4c", 0.1404, 0.25, 0.5873], ["Co", "4c", 0.239, 0.25, 0.9158]], "relaxed_in": "r²SCAN", "starting_structure": "a calculated one from the Alexandria database"}, "values": {"magnetic_order": "antiferromagnetic", "kind_of_order_is_decided_in_this_method": true, "net_moment_μB_per_formula_unit": 0.0, "site_moments_μB": {"Y2": [0.08, -0.08], "Co": [1.05, -1.05]}, "list_of_orders": [{"order": "the ground state's order (spins opposed in all of the Co–Co pairs at 4.32 Å and all at 4.45 Å)", "energy_meV_per_magnetic_atom": -28}, {"order": "spins opposed in all of the Co–Co pairs at 4.32 Å and none at 4.45 Å", "energy_meV_per_magnetic_atom": -27}, {"order": "spins opposed in half of the Co–Co pairs at 4.32 Å and none at 4.45 Å", "energy_meV_per_magnetic_atom": -23}, {"order": "spins opposed in none of the Co–Co pairs at 4.32 Å and all at 4.45 Å", "energy_meV_per_magnetic_atom": -16.0}, {"order": "parallel spins", "energy_meV_per_magnetic_atom": 0}]}, "ground_state": {"method": "r²SCAN", "program": "dft", "energy_above_hull_meV_per_atom": 118}, "notes_on_the_results": {"notes": ["By their coarse meshes of k-points, the list's energies can be several meV off.", "Another structure of this formula, one from Alexandria in space group C2/m, lies 93 meV per atom below the crystal.", "Spins are opposed in all of the Co–Co pairs at 4.32 Å and in all at 4.45 Å. The spins form alternating (100) layers, 3.5 Å apart.", "This is the lowest state found from 20 collinear starts. The list's distances and energies, per Co, are from rougher runs with fewer k-points, on one structure close to the final one. With the two compared states relaxed and with the full k-points, this state lies 22 meV per Co below the state without moments."]}}